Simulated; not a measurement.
{"material": "amorphous Ta₆₇Nb₂₄La₉ oxide", "family": "optical oxide films and glasses", "design": {"base": "Ta", "second": "Nb", "second_percent": 24, "third": "La", "third_percent": 9, "fourth": null, "fourth_percent": 0}, "nominal_atomic_percent": {"La": 2.64, "Nb": 7.04, "O": 70.67, "Ta": 19.65}, "method": "One cell of this glass, which learned potentials quenched from the melt and DFT then relaxed. One cell's values scatter about the glass's. Springs kept the hot anions from pairing. So fast a quench leaves more disorder than a real glass has, and the composition may really crystallise or unmix. VASP then calculated the cells in r²SCAN+rVV10 at one k-point, without spin. A cell counts as relaxed if no force is over 0.15 eV/Å. A learned potential proposes how the ions follow a strain or a field, and directions in which it slides are pinned. That can leave one cell's modulus a fifth too high. The moduli are Voigt's averages, an upper bound. Neighbours are counted within 1.32 times the cation's usual distance to its three nearest anions, and their means are over the cations. The mean bond length averages each kind of bond's median. The formation energy is from the elements' crystals and molecules, whose runs had their own cutoff and k-meshes, with no correction. The electrons' responses are plain r²SCAN's. The spectrum is of independent electrons on a finer mesh, with the empty bands raised by HSE06's shift. Tauc's line is fitted where α is 30,000 to 200,000 per cm, and no gap is given where it ends well below the cells' lowest transitions. The index is at 633 nm, from ε∞ in a finite field, with that spectrum's dispersion.", "check_against_measurements": {"summary": "Against measurements on dense films and bulk glasses of oxides and oxynitrides, this method's mean error, and its root-mean-square error in a change, were: density 1% low and 5% (45 cases); Young's modulus 18% low and 21% (29 cases); index 1% high and 3% (34 cases); dielectric constant κ 3% low and 37% (76 cases); Tauc gap 13% low and 23% (31 cases, and 1 with no value). Over amorphous materials of all sorts, they were 1% high and 2% for 50 bond lengths, and 1% high and 13% for 53 coordination numbers. No formation energy or thermal conductivity was compared.", "properties": {"density": {"bar": "met", "least_change_taken_as_resolved": "12%"}, "Young's modulus": {"bar": "missed, with an error in a change of 21% (23% among films), against a bar of 11% and 64% for predicting no change", "least_change_taken_as_resolved": "26%"}, "refractive index": {"bar": "missed, with an error in a change of 4.1% among films, against a bar of 3.5% and 19% for predicting no change", "least_change_taken_as_resolved": "7%"}, "dielectric constant κ": {"bar": "missed, with an error in a change of 37% (45% among films), against a bar of 15% and 90% for predicting no change", "least_change_taken_as_resolved": "57%"}, "Tauc gap": {"bar": "missed, with an error in a change of 23%, against a bar of 9% and 39% for predicting no change", "least_change_taken_as_resolved": "26%"}, "mean bond length": {"bar": "missed, with an error in a change of 2.7% among films, against a bar of 2% and 22% for predicting no change", "least_change_taken_as_resolved": "4%"}, "mean coordination number": {"bar": "missed, with an error in a change of 13% (15% among films), against a bar of 10% and 69% for predicting no change", "least_change_taken_as_resolved": "17%"}}}, "atoms_in_the_cell": {"La": 3, "Nb": 7, "O": 72, "Ta": 20}, "density_g_per_cm3": 7.251, "youngs_modulus_gpa": 98.681, "mean_coordination": 6.3, "mean_bond_length_angstrom": 2.084, "formation_energy_ev_per_atom": -3.065, "static_dielectric_constant": 22.872, "refractive_index": 2.2, "tauc_gap_ev": 4.181, "bulk_modulus_gpa": 81.242, "shear_modulus_gpa": 38.026, "electronic_dielectric_constant": 4.623, "hse06_gap_between_levels_at_gamma_ev": 4.174, "failures": [], "structure_from_the_learned_potential": {"cubic_cell_side_angstrom": 11.136, "positions_angstrom": {"La": [[7.998, 3.583, 10.886], [2.753, 2.012, 3.334], [6.473, 4.123, 6.88]], "Nb": [[0.214, 0.424, 6.527], [5.576, 0.734, 5.454], [1.822, 10.056, 1.221], [0.347, 6.959, 1.844], [3.812, 3.28, 10.397], [5.481, 0.08, 10.242], [6.195, 6.423, 4.333]], "O": [[10.644, 10.875, 4.982], [0.394, 2.687, 2.167], [6.609, 10.357, 8.927], [5.534, 6.184, 2.4], [6.757, 10.781, 4.055], [3.139, 6.147, 9.26], [0.567, 2.273, 10.834], [4.762, 5.517, 5.6], [1.337, 3.562, 4.465], [2.243, 6.114, 6.641], [4.344, 3.181, 8.604], [7.802, 7.061, 3.233], [0.637, 6.692, 8.403], [9.027, 10.751, 9.757], [1.021, 9.826, 7.174], [0.977, 0.227, 2.469], [4.207, 1.512, 10.794], [4.475, 3.944, 2.995], [2.781, 0.606, 8.353], [2.776, 3.565, 1.244], [5.384, 7.359, 8.671], [8.278, 8.749, 0.864], [4.096, 9.956, 9.77], [5.032, 0.99, 7.247], [6.707, 2.167, 4.887], [4.142, 2.302, 5.385], [4.93, 4.435, 0.173], [10.536, 7.525, 0.418], [1.461, 8.452, 2.17], [4.781, 7.753, 4.62], [10.61, 7.499, 6.132], [8.653, 8.906, 5.139], [9.35, 0.011, 7.009], [2.828, 6.029, 3.319], [5.798, 8.825, 2.385], [7.111, 11.034, 6.432], [1.643, 5.758, 0.952], [7.823, 2.278, 7.443], [1.562, 0.037, 10.746], [4.282, 10.912, 4.379], [10.204, 4.434, 11.08], [9.713, 2.182, 3.709], [2.673, 8.478, 8.322], [8.729, 4.609, 7.031], [5.25, 1.479, 2.702], [2.139, 8.148, 5.326], [0.304, 0.561, 8.573], [9.435, 1.54, 0.758], [9.83, 5.147, 4.722], [7.016, 5.089, 9.065], [1.885, 1.133, 5.943], [7.521, 6.126, 0.274], [10.611, 2.304, 6.292], [2.28, 3.588, 7.269], [3.476, 10.551, 1.877], [5.852, 7.931, 10.953], [0.087, 9.254, 9.512], [9.418, 2.049, 9.27], [3.804, 6.857, 0.539], [10.393, 7.413, 3.348], [6.027, 10.876, 0.819], [2.295, 8.831, 10.8], [7.343, 3.343, 1.893], [11.109, 4.199, 8.4], [6.787, 1.54, 9.764], [2.02, 4.052, 10.043], [7.498, 6.689, 5.695], [6.759, 4.586, 4.396], [10.59, 10.437, 0.659], [9.04, 10.884, 3.127], [8.518, 7.916, 9.362], [10.967, 5.032, 2.366]], "Ta": [[1.16, 7.866, 6.973], [3.877, 7.746, 9.942], [10.805, 3.759, 3.814], [7.868, 0.543, 8.354], [0.677, 3.965, 0.659], [10.701, 0.818, 10.336], [5.343, 10.598, 2.693], [10.245, 0.89, 2.317], [6.154, 3.125, 3.236], [9.702, 3.212, 7.639], [3.734, 5.353, 1.666], [6.983, 7.574, 1.481], [8.605, 10.665, 5.076], [3.263, 1.983, 7.11], [6.945, 6.866, 9.64], [9.303, 6.98, 4.857], [1.95, 10.152, 9.088], [1.697, 5.094, 8.364], [9.657, 9.012, 10.502], [3.302, 6.656, 5.024]]}}, "structure_relaxed_by_dft": {"cubic_cell_side_angstrom": 11.016, "positions_angstrom": {"La": [[7.891, 3.561, 10.787], [2.775, 1.955, 3.327], [6.279, 4.127, 6.873]], "Nb": [[0.315, 0.472, 6.393], [5.588, 0.705, 5.424], [1.801, 9.912, 1.195], [0.341, 6.843, 1.929], [3.774, 3.238, 10.291], [5.444, 0.062, 10.1], [6.011, 6.415, 4.348]], "O": [[10.61, 10.845, 4.832], [0.35, 2.609, 2.261], [6.59, 10.194, 8.853], [5.451, 6.113, 2.427], [6.684, 10.591, 4.019], [3.194, 5.98, 9.111], [0.563, 2.211, 10.828], [4.586, 5.503, 5.571], [1.44, 3.582, 4.395], [2.049, 6.044, 6.587], [4.35, 3.168, 8.479], [7.699, 6.978, 3.238], [0.591, 6.596, 8.475], [8.984, 10.598, 9.565], [1.075, 9.798, 7.034], [0.978, 0.192, 2.412], [4.126, 1.46, 10.655], [4.41, 3.896, 3.018], [2.751, 0.648, 8.217], [2.741, 3.484, 1.252], [5.362, 7.32, 8.485], [8.198, 8.673, 0.796], [4.041, 9.852, 9.567], [5.021, 0.919, 7.22], [6.801, 2.048, 4.778], [4.303, 2.372, 5.369], [4.921, 4.311, 0.227], [10.449, 7.423, 0.451], [1.489, 8.337, 2.183], [4.603, 7.737, 4.602], [10.36, 7.365, 6.241], [8.656, 8.865, 5.116], [9.323, 0.245, 6.827], [2.669, 5.999, 3.267], [5.699, 8.7, 2.328], [7.085, 10.844, 6.393], [1.619, 5.674, 0.948], [7.689, 2.291, 7.309], [1.564, 0.017, 10.572], [4.229, 10.867, 4.338], [10.086, 4.4, 10.999], [9.497, 2.055, 3.655], [2.647, 8.318, 8.193], [8.596, 4.66, 7.034], [5.264, 1.483, 2.615], [1.922, 8.078, 5.278], [0.296, 0.715, 8.386], [9.281, 1.469, 0.697], [9.682, 5.067, 4.718], [6.855, 5.008, 9.003], [1.956, 1.211, 5.753], [7.445, 6.06, 0.261], [10.519, 2.541, 5.949], [2.247, 3.56, 7.169], [3.457, 10.448, 1.823], [5.78, 7.836, 10.79], [0.157, 9.126, 9.286], [9.266, 2.04, 9.133], [3.782, 6.717, 0.515], [10.282, 7.351, 3.403], [6.022, 10.748, 0.792], [2.313, 8.69, 10.666], [7.352, 3.421, 1.961], [10.955, 4.065, 8.321], [6.685, 1.532, 9.611], [1.974, 3.963, 9.974], [7.311, 6.728, 5.699], [6.614, 4.569, 4.473], [10.517, 10.279, 0.586], [8.926, 10.634, 2.996], [8.508, 7.79, 9.181], [10.866, 4.947, 2.467]], "Ta": [[1.041, 7.779, 7.005], [3.859, 7.613, 9.814], [10.691, 3.589, 3.971], [7.807, 0.545, 8.239], [0.639, 3.915, 0.767], [10.589, 0.821, 10.173], [5.296, 10.497, 2.635], [10.115, 0.831, 2.26], [6.137, 3.113, 3.259], [9.542, 3.185, 7.446], [3.667, 5.264, 1.696], [6.943, 7.486, 1.486], [8.558, 10.617, 4.955], [3.303, 2.016, 7.029], [6.891, 6.815, 9.486], [9.136, 6.881, 4.877], [2.01, 10.038, 8.956], [1.626, 5.003, 8.323], [9.622, 8.849, 10.358], [3.105, 6.626, 4.981]]}}, "run_times": ["melt and quench on the learned potential PET-MAD-S 1.6 (with VASP's single points, to correct its pressure), 6 runs (96 to 102 atoms): 7,634 to 10,477 s each on 4 vCPUs (AMD EPYC).", "r²SCAN+rVV10 relaxation in VASP, 6 runs (96 to 102 atoms): 1,153 to 2,559 s each on 16 vCPUs (AMD EPYC, Intel Xeon).", "r²SCAN response to a field in VASP, 4 runs (96 to 102 atoms): 2,369 to 3,581 s each on 16 vCPUs (AMD EPYC, Intel Xeon).", "r²SCAN+rVV10 force constants in VASP, 4 runs (96 to 102 atoms): 687 to 1,229 s each on 16 vCPUs (AMD EPYC, Intel Xeon).", "r²SCAN+rVV10 elastic constants in VASP, 6 runs (96 to 102 atoms): 1,086 to 2,505 s each on 16 vCPUs (AMD EPYC, Intel Xeon).", "HSE06 levels in VASP, 4 runs (96 to 102 atoms): 272 to 457 s each on 16 vCPUs (AMD EPYC, Intel Xeon).", "r²SCAN optical spectrum in VASP, 4 runs (96 to 102 atoms): 619 to 1,453 s each on 16 vCPUs (AMD EPYC, Intel Xeon).", "r²SCAN response to a field in VASP (again, by damped steps, as the Born charges had missed their sum rule) (96 atoms): 3,916 s on 16 vCPUs (Intel Xeon)."]}